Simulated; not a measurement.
{"material": "amorphous Si₅₇Al₂₄Zr₁₀B₉ oxynitride with 16% N", "nominal_atomic_percent": {"Al": 8.89, "B": 3.33, "N": 10.07, "O": 52.88, "Si": 21.12, "Zr": 3.7}, "how_its_cells_were_made": "The learned potential PET-MAD-S 1.6 cooled 6 melts of about 99 atoms (starting temperature 3800 to 4400 K) at 100 to 120 K/ps, with its pressure corrected to DFT's, to 45% of their starting temperature, and then to 300 K in a few ps. VASP, in r²SCAN+rVV10 without spin, then relaxed each glass's atoms and volume at 0 K. Springs kept the hot anions from pairing. So fast a quench leaves more disorder than a real glass has, and the composition may really crystallise or unmix.", "caution": "Some of these results are doubtful; see the notes after them.", "cell": "Number 5 of 6. One cell's values scatter about the glass's.", "atoms_in_the_cell": {"Al": 9, "B": 3, "N": 10, "O": 53, "Si": 21, "Zr": 4}, "structure": {"method": "A learned potential's quench, last relaxed in r²SCAN+rVV10 by our DFT code.", "cubic_cell_side_angstrom": 11.343, "positions_angstrom": {"Al": [[1.71, 7.92, 6.3], [6.07, 6.1, 3.03], [0.15, 6.96, 11.15], [4.58, 9.34, 0.05], [9.87, 2.07, 2.27], [10.22, 5.98, 7.2], [0.44, 4.45, 9.62], [5.89, 10.07, 7.02], [10.72, 2.85, 7.68]], "B": [[1.68, 2.68, 6.21], [8.29, 4.39, 2.42], [6.78, 0.9, 8.88]], "N": [[7.07, 8.73, 7.33], [10.37, 2.83, 0.68], [1.32, 6.51, 9.8], [0.28, 2.38, 6.17], [6.96, 11.06, 8.37], [2.13, 4.12, 10.17], [9.04, 2.12, 7.85], [2.05, 8.66, 7.97], [6.58, 2.23, 9.08], [1.98, 1.44, 11.12]], "O": [[10.54, 9.66, 3.22], [2.92, 6.69, 5.89], [11.05, 8.32, 9.86], [4.23, 10.02, 7.27], [6.18, 9.2, 0.7], [8.09, 9.82, 2.43], [7.53, 5.09, 3.34], [6.48, 7.7, 2.85], [9.43, 5.05, 5.93], [9.58, 0.96, 5.02], [11.34, 2.64, 9.38], [5.13, 5.31, 4.32], [7.0, 6.11, 6.21], [6.63, 11.02, 5.63], [4.97, 1.68, 7.04], [5.57, 4.88, 1.8], [0.25, 7.13, 7.3], [5.69, 10.14, 3.2], [7.26, 3.43, 5.53], [8.75, 4.98, 1.28], [1.75, 9.7, 2.77], [9.9, 9.3, 0.62], [0.67, 0.04, 4.58], [1.54, 10.18, 0.21], [0.85, 7.74, 1.13], [11.1, 2.27, 3.45], [4.27, 8.91, 9.71], [4.02, 3.21, 0.49], [3.62, 5.85, 0.2], [3.41, 8.52, 1.07], [10.66, 5.32, 10.9], [2.51, 1.59, 6.09], [0.93, 8.78, 5.07], [7.71, 4.4, 7.89], [8.92, 6.91, 7.89], [5.06, 4.22, 7.83], [4.45, 3.0, 4.9], [9.86, 0.39, 1.65], [5.63, 4.71, 10.41], [2.27, 3.92, 6.35], [2.64, 10.93, 9.25], [10.52, 11.06, 10.04], [3.88, 2.31, 9.37], [3.8, 6.04, 8.94], [8.36, 3.04, 2.69], [10.92, 4.63, 8.09], [6.35, 6.57, 8.67], [8.61, 3.76, 10.21], [4.32, 0.33, 4.79], [9.23, 10.44, 7.26], [6.41, 1.38, 3.63], [8.65, 9.25, 9.64], [4.1, 11.04, 0.12]], "Si": [[9.6, 10.15, 2.01], [5.8, 0.01, 4.21], [8.12, 9.72, 8.2], [4.04, 1.62, 5.68], [2.95, 2.74, 10.67], [3.34, 9.61, 8.58], [1.91, 8.99, 1.32], [7.37, 7.1, 7.5], [7.9, 4.73, 6.28], [6.61, 9.18, 2.23], [8.09, 3.14, 8.81], [11.16, 1.41, 4.81], [0.65, 9.88, 3.94], [0.9, 7.75, 8.72], [2.64, 11.23, 10.87], [5.3, 5.45, 9.01], [10.05, 9.59, 10.38], [9.57, 4.17, 0.12], [4.72, 4.67, 0.46], [5.04, 2.63, 8.35], [2.75, 5.69, 10.15]], "Zr": [[6.26, 3.35, 3.84], [3.86, 5.04, 5.89], [8.41, 0.71, 6.47], [11.27, 1.36, 10.93]]}}, "density": {"method": "The volume that VASP's r²SCAN+rVV10 gave after the learned potential's quench.", "known_error": "It was 4% from the measured density (root mean square) in 45 oxide glasses and dense films.", "g_per_cm3": 2.52}, "thermal_conductivity": {"method": "Calculated by the harmonic theory of Allen and Feldman, in r²SCAN+rVV10 without spin, by our plane-wave PAW DFT code. That relaxed the cell's atoms again at its volume, to 0.003 eV/Å, and found its force constants by perturbation theory, at 500 eV and Γ. They were interpolated to 4×4×4 wavevectors, with the long-ranged forces of the Born charges. A mode's diffusivity sums its couplings to the others by the heat flux, and we gave that sum's delta function a Gaussian's standard deviation of 1.5 meV, which is four spacings of the lower half of the modes. The modes have Bose–Einstein statistics, and the structure is frozen at every temperature. Anharmonicity, the long free paths of sound waves, any electrons' heat and a film's interfaces are left out.", "known_error": "It usually reads low, and it failed its check on films. For about 55 bulk oxide glasses at room temperature, it gave a median 0.8 of the measured value, and 0.65 to 1.1 for eight in ten. About a quarter of those were measured as diffusivities, which we multiplied by our own heat capacities. For 19 oxide and nitride films the median was 0.8 too, but that range was 0.5 to 1.6, and it predicted the changes between one laboratory's films no better than assuming none. In–Zn and In–Ga–Zn oxides read 0.45 to 0.75, and no oxide of Hf or Zr could be checked. Other temperatures are nearly unchecked, and the cold values can be much lower still, as Si₃N₄'s was at 100 K.", "at_300_k_w_per_m_k": 0.771, "along_x_y_and_z_at_300_k_w_per_m_k": [0.766, 0.841, 0.706], "by_temperature_w_per_m_k": {"100 K": 0.369, "150 K": 0.522, "200 K": 0.632, "250 K": 0.712, "300 K": 0.771, "400 K": 0.852, "500 K": 0.901, "600 K": 0.934}}, "dielectric_response": {"method": "Perturbation theory in r²SCAN+rVV10 by our DFT code, on a shifted 2×2×2 mesh, with the ions' part from the harmonic modes at Γ. One soft mode can dominate that part in a cell.", "known_error": "These weren't themselves checked against measurements. In 356 oxide cells both constants were a median 2% above those of a method in VASP, whose static constant erred by about 25% against measured oxides. That one was 1.6 to 1.8 times too high for five of nine films with much La or Zr, and only 0.4 to 0.6 of the four highest measured constants, those of Nb₂O₅, SrTa₂O₆, LaLuO₃ and a bismuth borate.", "electronic_dielectric_constant": 2.54, "static_dielectric_constant": 5.59, "mean_born_charges_e": {"Al": 2.68, "B": 1.95, "N": -2.07, "O": -1.74, "Si": 3.19, "Zr": 4.04}}, "notes_on_the_results": {"caution": ["In this cell, as last relaxed in r²SCAN+rVV10 by our DFT code, boron has only two neighbours within 2 Å at 1 of 3 sites. The learned potential's fast quench often leaves such atoms, which a real glass needn't have. In r²SCAN+rVV10, cells with them typically have a harmonic mode at 1,800 to 2,100 cm⁻¹, which cells without them lack."]}, "run_times": ["r²SCAN+rVV10 relaxation, perturbation theory with a field and Allen–Feldman sums in our DFT code (100 atoms): 396 s on 16 vCPUs (AMD EPYC)."]}